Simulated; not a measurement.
{"formula": "Mg4IrBi", "space_group": "C2/c", "property": "optical response and colour of a metal", "method": {"name": "r²SCAN", "program": "dft", "known_error": "In our tests on 21 metals, its reflectance near 633 nm missed the measured one by 4 percentage points in the median, but by 19 to 28 in copper, TiN and AuAl₂, and in an earlier test by 38 in VN."}, "notes": ["The spectrum is that of independent particles, without local fields or spin–orbit coupling. The free electrons' damping isn't calculated, but taken as 0.1 eV. The transitions between bands are smeared by 0.1 eV, and their lifetimes, which would smooth peaks and dips, are left out.", "A reflectance is a flat surface's at normal incidence, and the colour is that of its mirror reflection in daylight. They and ε are means over polarisations. The film is free-standing and has that mean ε, and the sunlight is AM1.5G. The sphere is far smaller than the wavelength, and a value for a range is a mean over photon energy. The dip is the lowest clear local minimum from 390 to 750 nm, and its place is only rough.", "The lowest plasmon is taken as the first energy at which ε₁ rises through zero with an ε₂ under 2, or under 5 if that zero is sharp. The strongest peak of energy loss can lie far higher. Over 8 eV ε₁ often grazes zero, so the plasmon can be many eV wide, and another zero could have counted. Its energy hasn't been tested against measurement."], "values": {"unscreened_plasma_energy_of_free_electrons_eV": 2.54, "least_unscreened_plasma_energy_over_polarisations_eV": 2.0, "polarisation_of_plasmon_and_onset": "in the direction in which the crystal conducts best", "lowest_plasmon_eV": 11.22, "interband_onset_eV": null, "reflectance_percent": {"450 nm": 46, "550 nm": 44, "633 nm": 46, "650 nm": 47}, "permittivity_at_633_nm": {"ε1": 2.2, "ε2": 15}, "dip_in_reflectance": {"wavelength_nm": 530, "reflectance_percent": 44}, "interband_ε2": {"0.5 eV": 36, "0.75 eV": 22, "1 eV": 18, "1.25 eV": 15, "1.5 eV": 19, "2 eV": 15, "3 eV": 14, "5 eV": 5.5}, "colour_CIELAB": {"L*": 73, "a*": 2, "b*": -2, "C*": 3}, "sunlight_absorbed_by_an_opaque_piece_percent": 52, "daylight_through_a_10_nm_film_percent": 31, "width_of_hyperbolic_range_eV": 0.0, "absorption_of_a_small_sphere_in_water_um2_per_um3": {"400 to 700 nm": 15, "700 to 1350 nm": 5.8}, "mean_interband_ε2_from_800_to_2500_nm": 20}, "structure": {"cell": {"a": 7.803, "b": 13.196, "c": 5.794, "beta": 99.6}, "sites": [["Mg", "8f", 0.1068, 0.1545, 0.0201], ["Mg", "8f", 0.2309, 0.444, 0.4413], ["Ir", "4e", 0, 0.0008, 0.25], ["Bi", "4e", 0, 0.6504, 0.25]], "relaxed_in": "r²SCAN", "starting_structure": "a calculated one from the Alexandria database"}, "ground_state": {"method": "r²SCAN", "program": "dft", "energy_above_hull_meV_per_atom": 71, "magnetic_order": "none"}, "notes_on_the_results": {"notes": ["The free electrons' plasma energy is 2.54 eV (3.0 at 30° from a, 2.5 along b and 2.0 at 20° from c). The plasmon is given for light polarised in the direction in which the crystal conducts best. That polarisation's ε₁ first rises through zero at 1.20 eV, but with an ε₂ of 19 that is too damped to count as a plasmon. The lowest zero that is sharp, or has little loss, is the plasmon at 11.22 eV.", "Up to 8 eV, the mean ε₂ of the transitions between bands has a local peak of 21 at 1.6 eV. For light polarised in the direction in which the crystal conducts best, the ε₂ of the transitions between bands is already over 1 at 0.3 eV, the lowest energy that is looked at, so no onset is given. A clear window, in which it stays under 1 just above the plasmon, is looked for only where the plasmon lies under 5 eV.", "At 633 nm, by axis, ε is 0.29 + 18i along a, 0.58 + 18i along b and 5.8 + 11i perpendicular to the ab plane. Depending on the polarisation, the reflectance runs from 36 to 52%, a contrast of 16 points.", "The absorption of a small sphere of it in water has no strong, clear peak between 0.5 and 5 eV, but rises to 101 μm² per μm³ by 5 eV. The sphere's plasmon needs ε₁ near −3.5 and a small ε₂.", "From 2.46 eV to 4.00 eV, ε₁ is negative for one polarisation and positive for another, and that is the widest of several such stretches. But to count as hyperbolic it has to be larger in size than ε₂ in both, and no such range is 0.05 eV wide. Within that stretch it comes nearest at 3.20 eV, where ε is −4.8 + 13i at 27° from a and 4.6 + 13i at 17° from c."]}, "run_times": {"this_property": ["r²SCAN single point with independent-particle optics (12 atoms, 252 k-points, 63-point k-mesh for the optics, 166 bands, k·p interpolation between the k-points): 51 s on 16 vCPUs (AMD EPYC)."]}}